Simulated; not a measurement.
{"formula": "Ag2Mg(CO3)2", "space_group": "C2/m", "property": "band gap", "method": {"name": "HSE06, without phonons or spin–orbit coupling, but for the values that name the coupling", "program": "dft", "known_error": "In our tests on 80 compounds of Cu or Ag, HSE06 missed the measured gap by 0.35 eV on average, and was usually too narrow."}, "notes": ["HSE06's band edges were sought on its k-mesh, at points where the ground state's bands lie at or near their edges, and where its own levels pointed to a narrower gap. So a place that symmetry doesn't fix is usually taken from those bands, and is only rough.", "Coordinates of k are in the reciprocal axes of the conventional cell."], "values": {"band_gap_eV": 3.03, "gap_type": "indirect", "valence_top_at": "near k = (0.9, 0, −0.63)", "conduction_bottom_at": "Γ", "least_direct_gap_eV": 3.4, "least_direct_gap_at": "Γ", "band_gap_with_spin_orbit_eV": 3.01}, "structure": {"cell": {"a": 8.73, "b": 5.053, "c": 6.443, "beta": 120.96}, "sites": [["Ag", "4i", 0.1917, 0, 0.6352], ["Mg", "2a", 0, 0, 0], ["C", "4i", 0.4299, 0, 0.2218], ["O", "4i", 0.2756, 0, 0.1957], ["O", "8j", 0.0125, 0.2806, 0.2412]], "relaxed_in": "r²SCAN", "starting_structure": "a calculated one from the Alexandria database"}, "ground_state": {"method": "r²SCAN", "program": "dft", "energy_above_hull_meV_per_atom": 50, "band_gap_eV": 1.76, "magnetic_order": "none"}, "notes_on_the_results": {"notes": ["The gap with spin–orbit coupling is HSE06's, less the 0.02 eV that the coupling takes from the gap in r²SCAN on this structure."]}, "run_times": {"this_property": ["HSE06 single point with band energies (11 atoms, 84 k-points, bands at 5 k-points): 26 s on 16 vCPUs (AMD EPYC).", "r²SCAN+SOC single point with band energies (11 atoms, 72 k-points, with a search for the band edges over many further k-points): 15 s on 16 vCPUs (AMD EPYC).", "Together these used 11 vCPU-minutes.", "Of these, the runs added for a study of the band edges with spin–orbit coupling (methods run: r²SCAN+SOC) used 4.0 vCPU-minutes.", "A calculation may also rest on runs that weren't added for it."]}}